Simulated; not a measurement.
{"formula": "SrPdNpO6", "space_group": "P-31c", "property": "Mössbauer parameters", "of": {"nucleus": "237Np"}, "method": {"name": "r²SCAN", "program": "dft", "known_error": "In our tests its isomer shifts missed 6 measured ones by 6 mm/s on average, of a range of 92."}, "notes": ["The parameters are for atoms at rest. They are calculated with harder PAW data than usual. Velocities are for the γ ray of 59.54 keV. The coupling is eQVzz, for the ground level's tabulated quadrupole moment Q of +3886 mb (Stone, IAEA, INDC(NDS)-0833, 2021).", "The isomer shift is against NpAl₂, from the density at the nucleus by a straight line that is fitted to the measured shifts of 6 sites. So few sites, of which only one is in a metal, make the known error itself unsure. The one of Np(VI) was missed by 16 mm/s when it was left out of the fit. We haven't compared this nucleus's calculated couplings with measured ones.", "Spin–orbit coupling is left out, which can move the gradients at and beside Np. In our tests it moved some heavy elements' by next to nothing, and Bi's in Bi₂Se₃ by over half.", "The gradients are those of the magnetic state, whose order, uneven filling of the orbitals or slight distortion can give a site a gradient or an asymmetry that the structure's symmetry forbids.", "The line was fitted to shifts from −57 to +35 mm/s, so one outside that range may be further off.", "The remaining notes are on the crystal's structure and ground state.", "A partly filled 5f shell has several states in r²SCAN, and a calculation can end in one that is up to 0.1 eV per atom above the lowest, with another gap and another ranking of the magnetic orders.", "The ground state's moments on neptunium are the spins alone, without the orbital moments that spin–orbit coupling brings. The real moments on neptunium, and their order, may be quite different, or they may vanish.", "r²SCAN puts the filled 5f levels of neptunium too high and the empty ones too low, so the real gap may be much wider than r²SCAN's, as it was by 1.5 to 2 eV in our tests of three dioxides.", "With spin–orbit coupling a gap in r²SCAN is usually too narrow, so it needn't be nearer the real one than the gap without.", "r²SCAN can choose the wrong magnetic order, or give one to a crystal that really has none."], "caution": "The crystal's structure or ground state is in some doubt; see the notes after the results.", "values": {"sites": {"Np": {"isomer_shift_mm_per_s": -61, "quadrupole_coupling_mm_per_s": null}}}, "structure": {"cell": {"a": 5.318, "c": 10.973}, "sites": [["Sr", "2b", 0, 0, 0], ["Pd", "2c", "1/3", "2/3", 0.25], ["Np", "2d", "2/3", "1/3", 0.25], ["O", "12i", 0.0083, 0.366, 0.1476]], "relaxed_in": "r²SCAN", "starting_structure": "a calculated one from the Alexandria database"}, "ground_state": {"method": "r²SCAN", "program": "dft", "energy_above_hull_meV_per_atom": 48, "magnetic_order": "ferromagnetic", "kind_of_order_is_decided_in_this_method": false}, "notes_on_the_results": {"notes": ["At Np the calculation gives a quadrupole coupling eQVzz of +62.63 mm/s, from Vzz = +32.0 along c and η = 0, with Vzz in 10²¹ V/m².", "No quadrupole coupling is given as a value, since the f shell may be partly filled, and this calculation can't be relied on for which of its orbitals are filled.", "No hyperfine field is given, since at Np it usually comes mostly from the 5f electrons' orbital moment, which needs spin–orbit coupling.", "The remaining notes are on the crystal's structure and ground state.", "The magnetic order is undecided, since the lowest states are too close to rank with confidence."]}, "run_times": {"this_property": ["r²SCAN single point with electric field gradients (18 atoms, 196 k-points, spin-polarised, 800 eV cutoff): 1.9 min on 16 vCPUs (Intel Xeon)."]}}